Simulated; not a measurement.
{"formula": "Tl3AsS3", "space_group": "R3m", "property": "spin–orbit splittings at the band edges", "method": {"name": "r²SCAN with spin–orbit coupling", "program": "dft", "known_error": "In our tests on 11 semiconductors with no atom heavier than tellurium, r²SCAN's split-off energies were typically 5% under the measured ones (in Carrier and Wei, arXiv:cond-mat/0403409), while its gaps are usually too narrow, and its spin splittings have had only one test against measurement (Sakano et al., arXiv:1205.3005)."}, "notes": ["The bands, and so the gap, were made self-consistent with spin–orbit coupling, with no atom moved.", "Coordinates of k are in the reciprocal axes of the conventional cell.", "The remaining notes are on the crystal's structure and ground state.", "Without spin–orbit coupling, a narrow gap in r²SCAN+rVV10 of a compound of Sb, Te, Hg or Tl can be too wide as well as too narrow."], "structure": {"cell": {"a": 9.561, "c": 7.005}, "sites": [["Tl", "9b", 0.1289, 0.8711, 0], ["As", "3a", 0, 0, 0.575], ["S", "9b", 0.1227, 0.8773, 0.4344]], "relaxed_in": "r²SCAN+rVV10", "starting_structure": "a measured one from the Crystallography Open Database"}, "values": {"r²SCAN_gap_without_the_coupling_eV": 1.19, "r²SCAN_gap_with_the_coupling_eV": 1.13, "valence_top_at": "near k = (0.01, 0.98, 0.5)", "conduction_bottom_at": "near k = (0.01, 0.98, 0.5)", "valence_spin_splitting_meV": 0, "valence_spin_splitting_coefficient_α_eV_Å": "under 0.05", "conduction_spin_splitting_meV": 6, "conduction_spin_splitting_coefficient_α_eV_Å": 0.21}, "ground_state": {"method": "r²SCAN+rVV10", "program": "dft", "energy_above_hull_meV_per_atom": 0, "magnetic_order": "none"}, "notes_on_the_results": {"notes": ["Without the coupling, neither edge is a threefold level that lies clear of the other bands, so no split-off energy is given.", "Spins at the valence edge: the band's two branches lie within 1 meV of each other. Near the zone-boundary point k = (0, 1, 0.5) they have no splitting that is linear in k, or one with a coefficient under 0.05 eV Å. The fit gives about 0.033, which is too small to be resolved here.", "Spins at the conduction edge: the band's two branches lie 5.8 meV apart. The edge lies 0.014 Å⁻¹ from the zone-boundary point k = (0, 1, 0.5), where time reversal makes them meet, and 1.2 meV lower than the band there. Near that point they part by 2αk, with a linear coefficient α of 0.21 eV Å across [0 0 1] and next to nothing along it. The spins circle round the point at right angles to k, in Rashba's pattern. Their component along any one axis makes up at most 50% of their squared length, with each direction of k weighted by its splitting squared. Rashba's pattern makes up 100% of the spins' squared length, with the same weights."]}, "run_times": {"this_property": ["r²SCAN single point, 2 runs (7 atoms): 6 s (4×4×4 k-mesh) and 9 s (208 k-points) on 4 vCPUs (AMD EPYC).", "r²SCAN single point with band energies, 2 runs (7 atoms, 4×4×4 k-mesh): 6 s (bands at 39 k-points) and 9 s (bands at 63 k-points) on 4 vCPUs (AMD EPYC).", "r²SCAN+SOC single point with band energies (7 atoms, 4×4×4 k-mesh, with a search for the band edges over many further k-points): 16 s on 16 vCPUs (AMD EPYC).", "Together these used 6.3 vCPU-minutes."]}}